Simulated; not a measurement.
{"formula": "MoF3", "space_group": "Pm-3m", "property": "dielectric response", "method": {"name": "r²SCAN+U (U = 2.7 eV on Mo) finite displacements for the vibrations and the Born charges, by forces and Berry phases, and HSE06 perturbation theory for the electronic permittivity, at 0 K, in its magnetic order", "program": "dft", "known_error": "In our tests of this method on magnetic insulators in which HSE06 gave a value, most of them with a U, the electronic permittivity was typically 5% from the measured one (12 crystals, whose mean errors reached 10%), and the static one typically 7% (15, many measured at room temperature, whose mean errors reached 21%), but no tested crystal had a moment on a 4d or 5d metal."}, "notes": ["Perturbation theory here doesn't take r²SCAN with spin, so the electronic permittivity is HSE06's, on the same structure.", "The indices and the reflectance, at normal incidence, hold well below the gap and above the vibrations, and the polarisability is by Clausius and Mossotti's relation.", "Tensors have x along a and y in the plane of a and b, and a Born tensor is that of the atom at its site's listed position, with a row for each direction of the field.", "The listed frequencies are harmonic, at Γ and transverse, with each degenerate set given once. Stability away from Γ wasn't calculated.", "The remaining notes are on the crystal's structure and ground state.", "A real form can lie above another if it is made at high pressure or temperature. DFT can also misrank two forms, as r²SCAN puts rutile above anatase, and hcp Co above bcc.", "The gap in r²SCAN+U may be too narrow, but a U on Mo or W can also open a gap in a crystal that is really a metal.", "r²SCAN+U can choose the wrong magnetic order, or give one to a crystal that really has none."], "structure": {"cell": {"a": 4.11}, "sites": [["Mo", "1a", 0, 0, 0], ["F", "3d", 0.5, 0, 0]], "relaxed_in": "r²SCAN+U (U = 2.7 eV on Mo)", "starting_structure": "a calculated one from the Materials Project"}, "values": {"static_permittivity": 4.43, "electronic_permittivity": 2.43, "ionic_permittivity": 2.0, "refractive_index": 1.56, "principal_refractive_indices": [1.56, 1.56, 1.56], "birefringence": 0.0, "reflectance_below_the_gap": 0.048, "electronic_polarisability_Å3_per_formula_unit": 5.36, "static_permittivity_tensor": [[4.43, 0, 0], [0, 4.43, 0], [0, 0, 4.43]], "electronic_permittivity_tensor": [[2.43, 0, 0], [0, 2.43, 0], [0, 0, 2.43]], "born_charges_e": [{"site": "Mo", "mean": 3.74}, {"site": "F", "mean": -1.25, "tensor": [[-2.83, 0, 0], [0, -0.46, 0], [0, 0, -0.46]]}], "infrared_active_frequencies_cm-1": [212, 509], "permittivity_that_each_adds": [0.47, 1.53], "other_optical_frequencies_cm-1": [175], "highest_polar_longitudinal_frequency_cm-1": 652}, "ground_state": {"method": "r²SCAN+U", "program": "dft", "energy_above_hull_meV_per_atom": 28, "magnetic_order": "antiferromagnetic"}, "notes_on_the_results": {"notes": ["Of the 2.00 that the ions add to the mean permittivity, 1.53 comes from the vibration at 509 cm⁻¹ (kinetic energy 84% F and 16% Mo) and 0.47 from that at 212 cm⁻¹ (79% F and 21% Mo). The polar vibrations' mean frequency, weighted by what each adds and taken over inverse squares, is 349 cm⁻¹.", "The lowest optical vibration's kinetic energy is 100% F, and the highest one's 84% F and 16% Mo.", "The structure's symmetry forbids piezoelectricity.", "For comparison, the crystal was relaxed again and calculated wholly in PBEsol, with a U of 4.38 eV on Mo. Its volume there is 0.7% smaller. That gives a mean electronic permittivity of 2.45 and a static one of 4.50, with the lowest vibration at 171 cm⁻¹. That relaxation, and any run in PBEsol with phonons or Berry phases, count in this record's times, but not in its values.", "The remaining notes are on the crystal's structure and ground state.", "The crystal lies 28 meV per atom above another structure of this formula, a measured one (COD 4124659) in space group R-3c."]}, "run_times": {"this_property": ["r²SCAN+U finite-difference Γ-point phonons with their ground state (8 atoms, 4×4×4 k-mesh, spin-polarised): 29 s on 16 vCPUs (AMD EPYC).", "r²SCAN+U single point with Berry-phase polarisation, 4 runs (8 atoms, 4×4×4 k-mesh, spin-polarised): 13 to 33 s each on 4 vCPUs (AMD EPYC), summing to 84 s.", "HSE06 single point (8 atoms, 16 k-points, spin-polarised): 9 s on 16 vCPUs (AMD EPYC).", "HSE06 DFPT permittivity and Born charges with their ground state (8 atoms, 16 k-points, 32-point k-mesh for the field's response in a reduced basis, 256-point k-mesh for the sum of the electric susceptibility, 2×2×2 k-mesh for the exact exchange in that response, spin-polarised): 5.8 min on 16 vCPUs (AMD EPYC).", "PBEsol+U single point, 2 runs (8 atoms, spin-polarised): 5 s (7×7×7 k-mesh) and 6 s (4×4×4 k-mesh) on 4 vCPUs (AMD EPYC).", "PBEsol+U relaxation (8 atoms, 4×4×4 k-mesh, spin-polarised, 5 steps): 7 s on 4 vCPUs (AMD EPYC).", "PBEsol+U single point with band energies, 3 runs (8 atoms, 7×7×7 k-mesh, spin-polarised): from 6 s (bands at 18 k-points) to 8 s (bands at 33 k-points) on 4 vCPUs (AMD EPYC), summing to 20 s.", "PBEsol+U DFPT Γ-point phonons, permittivity and Born charges with their ground state (8 atoms, 4×4×4 k-mesh, spin-polarised): 50 s on 4 vCPUs (AMD EPYC).", "Together these used 1.9 vCPU-hours."]}}